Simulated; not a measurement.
{"formula": "Zr2CBi", "space_group": "R3m", "property": "optical response and colour of a metal", "method": {"name": "r²SCAN", "program": "dft", "known_error": "In our tests on 21 metals, its reflectance near 633 nm missed the measured one by 4 percentage points in the median, but by 19 to 28 in copper, TiN and AuAl₂, and in an earlier test by 38 in VN."}, "notes": ["The spectrum is that of independent particles, without local fields or spin–orbit coupling. The free electrons' damping isn't calculated, but taken as 0.1 eV. The transitions between bands are smeared by 0.1 eV, and their lifetimes, which would smooth peaks and dips, are left out.", "A reflectance is a flat surface's at normal incidence, and the colour is that of its mirror reflection in daylight. They and ε are means over polarisations. The film is free-standing and has that mean ε, and the sunlight is AM1.5G. The sphere is far smaller than the wavelength, and a value for a range is a mean over photon energy.", "The lowest plasmon is taken as the first energy at which ε₁ rises through zero with an ε₂ under 2, or under 5 if that zero is sharp. The strongest peak of energy loss can lie far higher. Over 8 eV ε₁ often grazes zero, so the plasmon can be many eV wide, and another zero could have counted. Its energy hasn't been tested against measurement."], "structure": {"cell": {"a": 3.46, "c": 21.733}, "sites": [["Zr", "3a", 0, 0, 0], ["Zr", "3a", 0, 0, 0.2218], ["C", "3a", 0, 0, 0.6096], ["Bi", "3a", 0, 0, 0.7785]], "relaxed_in": "r²SCAN", "starting_structure": "a calculated one from the Alexandria database"}, "values": {"unscreened_plasma_energy_of_free_electrons_eV": 5.05, "least_unscreened_plasma_energy_over_polarisations_eV": 2.92, "polarisation_of_plasmon_and_onset": "across c", "lowest_plasmon_eV": 17.85, "interband_onset_eV": null, "reflectance_percent": {"450 nm": 45, "550 nm": 49, "633 nm": 52, "650 nm": 51}, "permittivity_at_633_nm": {"ε1": 0.1, "ε2": 18}, "interband_ε2": {"0.5 eV": 58, "0.75 eV": 38, "1 eV": 28, "1.25 eV": 22, "1.5 eV": 17, "2 eV": 17, "3 eV": 13, "5 eV": 11}, "colour_CIELAB": {"L*": 75, "a*": 2, "b*": 4, "C*": 4}, "sunlight_absorbed_by_an_opaque_piece_percent": 43, "daylight_through_a_10_nm_film_percent": 30, "width_of_hyperbolic_range_eV": 0.0, "absorption_of_a_small_sphere_in_water_um2_per_um3": {"400 to 700 nm": 16, "700 to 1350 nm": 6.6}, "mean_interband_ε2_from_800_to_2500_nm": 31}, "ground_state": {"method": "r²SCAN", "program": "dft", "energy_above_hull_meV_per_atom": 26, "magnetic_order": "none"}, "notes_on_the_results": {"notes": ["The free electrons' plasma energy is 5.05 eV (5.8 across c and 2.9 along c). The plasmon is given for light polarised across c, where the crystal conducts best. That polarisation's ε₁ first rises through zero at 1.76 eV, but with an ε₂ of 19 that is too damped to count as a plasmon. The lowest zero that is sharp, or has little loss, is the plasmon at 17.85 eV.", "Up to 8 eV, the mean ε₂ of the transitions between bands has local peaks of 58 at 0.5 eV and 14 at 4.1 eV. For light polarised across c, the ε₂ of the transitions between bands is already over 1 at 0.3 eV, the lowest energy that is looked at, so no onset is given. A clear window, in which it stays under 1 just above the plasmon, is looked for only where the plasmon lies under 5 eV.", "At 633 nm, by axis, ε is −2.2 + 21i across c and 4.7 + 13i along c. Depending on the polarisation, it reflects 56% across c and 42% along c, a contrast of 14 points.", "The absorption of a small sphere of it in water has no strong, clear peak between 0.5 and 5 eV, but rises to 50 μm² per μm³ by 5 eV. The sphere's plasmon needs ε₁ near −3.5 and a small ε₂.", "From 1.82 eV to 2.54 eV, ε₁ is negative for one polarisation and positive for another, and that is the widest of several such stretches. But to count as hyperbolic it has to be larger in size than ε₂ in both, and no such range is 0.05 eV wide. Within that stretch it comes nearest at 2.16 eV, where ε is −3.6 + 17i across c and 5.4 + 12i along c.", "The remaining notes are on the crystal's structure and ground state.", "Another structure of this formula, one from Alexandria in space group P6_3/mmc, lies 24 meV per atom below the crystal."]}, "run_times": {"this_property": ["r²SCAN single point with independent-particle optics (4 atoms, 800 k-points, 56 bands, k·p interpolation between the k-points): 40 s on 4 vCPUs (AMD EPYC)."]}}